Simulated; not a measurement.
{"formula": "Cs4GaCl5", "space_group": "I4", "property": "relaxed structure and formation energy", "method": {"name": "r²SCAN+rVV10", "program": "dft"}, "notes": ["The hull is built from a list of measured and predicted phases of these elements, in the same method. Most of those were relaxed by a learned potential and then loosely by DFT, which in a few left the potential's cell as it was.", "A label such as Cl1 counts that element's sites, in the structure's order.", "The formation energy is relative to bcc Cs, α-Ga and Cl₂ molecules.", "Our list of phases has no other structure of this formula, so none was compared.", "The gap of a halide in r²SCAN+rVV10 is typically 25 to 35% too narrow, by our tests."], "values": {"formation_energy_eV_per_atom": -1.985, "energy_above_hull_meV_per_atom": 106, "cohesive_energy_eV_per_atom": 3.26, "band_gap_eV": 4.23, "gap_is_direct": false, "least_direct_gap_eV": 4.27, "density_g_per_cm3": 3.41, "volume_Å3_per_atom": 37.93, "magnetic_order": "none", "dimensions_of_bonding": 3, "is_polar": true, "nearest_neighbours_Å": {"Ga–Cl": 2.45, "Cs–Cl": 3.4}, "neighbours": {"Cs": "6 Cl at 3.40 to 3.49 Å [CsCl₆ octahedron, angles 68 to 109°]", "Ga": "5 Cl (1 at 2.45 and 4 at 3.13 Å)", "Cl1": "1 Ga at 2.45 Å and 4 Cs at 3.44 Å", "Cl2": "1 Ga at 3.13 Å and 5 Cs at 3.40 to 3.49 Å"}, "lowest_mixture_of_other_formulas": [{"formula": "CsCl", "space_group": "Pm-3m", "share_of_atoms": 0.7, "formation_energy_eV_per_atom": -2.341, "structure_is_from": "the Materials Project"}, {"formula": "CsGaCl3", "space_group": "P-1", "share_of_atoms": 0.25, "formation_energy_eV_per_atom": -1.808, "structure_is_by_analogy": true}, {"formula": "Ga", "share_of_atoms": 0.05}], "energy_above_that_mixture_meV_per_atom": 106}, "structure": {"cell": {"a": 10.51, "c": 6.867}, "sites": [["Cs", "8c", 0.0932, 0.2917, 0], ["Ga", "2a", 0, 0, 0.5329], ["Cl", "2a", 0, 0, 0.1756], ["Cl", "8c", 0.0904, 0.2827, 0.5018]], "relaxed_in": "r²SCAN+rVV10", "before_relaxation": {"source": "a calculated one from the Alexandria database", "space_group": "I4", "cell": {"a": 10.879, "c": 7.035}, "sites": [["Cs", "8c", 0.0987, 0.2978, 0], ["Ga", "2a", 0, 0, 0.4847], ["Cl", "2a", 0, 0, 0.1195], ["Cl", "8c", 0.0932, 0.285, 0.4999]]}}, "notes_on_the_results": {"notes": ["DFT reaches this structure both by itself and after a learned potential has taken the relaxation's first steps. No distortion of lower symmetry was looked for, except any that an order of spins or orbitals brings, so the crystal may be unstable against one.", "No moments survive from a start with parallel spins.", "The band gap is indirect, from the zone-boundary point k = (0.5, 0.5, 0.5) to a point near k = (0.04, 0, 0.49). The least direct gap lies at a point near k = (0.25, 0, 0.5). Here k is in the reciprocal axes of the conventional cell."], "on_the_method": {"known_error": "On compounds with a large volume per atom in our tests, it missed measured formation enthalpies by 0.06 eV per atom and volumes by 1.7% on average. Its competing phases and elements may have used any of our builds. Put on one zero, their energies agreed within 0.13 meV per atom in nine of ten, but about one magnetic run in fifty ended in another state."}}, "run_times": {"relaxation_and_ground_state": ["The learned potential PET-MAD, first guess at the structure, which DFT may not use (10 atoms): 13 s on 4 vCPUs (AMD EPYC).", "r²SCAN+rVV10 single point, 2 runs (10 atoms, 32 k-points, spin-polarised): 30 to 31 s each on 4 vCPUs (Intel Xeon).", "r²SCAN+rVV10 relaxation, 2 runs (10 atoms, 6 steps): 31 s (3×3×3 k-mesh) and 41 s (32 k-points) on 4 vCPUs (Intel Xeon).", "r²SCAN+rVV10 relaxation (10 atoms, 96 k-points, 2 steps): 8 s on 16 vCPUs (Intel Xeon).", "r²SCAN+rVV10 single point with band energies, 2 runs (10 atoms, 32 k-points): 11 s (bands at 37 k-points) and 12 s (bands at 44 k-points) on 16 vCPUs (Intel Xeon).", "r²SCAN+rVV10 single point with band energies (10 atoms, 32 k-points, bands at 15 k-points): 27 s on 4 vCPUs (Intel Xeon).", "Together these used 20 vCPU-minutes."]}}